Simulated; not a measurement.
{"formula": "U2RuC2", "space_group": "I4/mmm", "property": "phonon-limited electrical resistivity", "method": {"name": "An attempt at harmonic phonons and their coupling to the electrons by linear response in r²SCAN, without spin–orbit coupling", "program": "dft", "known_error": "In our tests, several metals that have been made had an imaginary phonon in PBEsol, and of the 48 that didn't, three had one in r²SCAN. None of those had U or a heavier element."}, "notes": ["The run wasn't on the structure given, but on the one to which it relaxes again in r²SCAN without moments.", "The remaining notes are on the crystal's structure and ground state.", "A partly filled 5f shell has several states in r²SCAN, and a calculation can end in one that is up to 0.1 eV per atom above the lowest, with another gap and another ranking of the magnetic orders. In our tests, r²SCAN's volumes for metals with moments on uranium ran from 4% too small to 7% too large. In our tests against measurement, r²SCAN bound uranium's carbides too weakly, by 0.05 to 0.3 eV per atom, and most where they have least carbon.", "DFT can miss strong correlation in the 5f bands of uranium, so the real states at the Fermi level may be quite different.", "r²SCAN can give a metal moments that are too large, or that the real one lacks, and can choose the wrong order."], "caution": "The crystal's structure or ground state is in some doubt; see the notes after the results.", "structure": {"cell": {"a": 3.429, "c": 12.67}, "sites": [["U", "4e", 0, 0, 0.3551], ["Ru", "2a", 0, 0, 0], ["C", "4e", 0, 0, 0.1713]], "relaxed_in": "r²SCAN", "starting_structure": "a calculated one from the Materials Project"}, "values": {"resistivity_300K_microohm_cm": null}, "ground_state": {"method": "r²SCAN", "program": "dft", "energy_above_hull_meV_per_atom": 0, "magnetic_order": "antiferromagnetic"}, "notes_on_the_results": {"notes": ["No value is given. The ground state has moments, which a run in PBEsol didn't keep, and this calculation is of the crystal without them. r²SCAN treats the f electrons of U as ordinary band electrons, which is wrong where they are nearly localised.", "In r²SCAN it has an imaginary harmonic phonon, of 1.7i meV at q = (0, 0, 1) in the reciprocal axes of the cell that is given, which is small enough to be an error of the meshes or the functional. Over the two modes of that frequency, C has 53% of the atoms' mean square displacement and U 47%. That displacement is 100% in the plane of a and b. Of the mean square motion between C and its nearest neighbours (Ru and U), nearly all is across the bonds. There were 3 runs, in which the phonons' mesh, the k-points and the Fermi surface's mesh stood for supercells of the following widths. At 12, 37 and 99 Å, some phonons came out imaginary between the calculated wavevectors. At 14, 27 and 110 Å, a calculated phonon was imaginary, at 1.7i meV. At 14, 41 and 110 Å, the same happened.", "The remaining notes are on the crystal's structure and ground state.", "The ground state's moments on uranium are the spins alone, without the orbital moments that spin–orbit coupling brings. The real moments on uranium, and their order, may be quite different, and in many such metals they vanish."]}, "run_times": {"this_property": ["r²SCAN single point, 2 runs (5 atoms): 6 s (147 k-points) and 19 s (1,200 k-points) on 4 vCPUs (Intel Xeon).", "r²SCAN relaxation (5 atoms, 512 k-points, 7 steps): 21 s on 4 vCPUs (AMD EPYC).", "r²SCAN DFPT electron–phonon coupling with its ground state, Boltzmann resistivity and Eliashberg equations, completed despite an imaginary phonon, 2 runs (5 atoms): 40 min (675 k-points, 25-point q-mesh, 12,800-point fine k- and q-mesh) and 47 min (864 k-points, 32-point q-mesh, 16,384-point fine k- and q-mesh) on 60 vCPUs (Intel Xeon).", "r²SCAN DFPT electron–phonon coupling with its ground state, Boltzmann resistivity and Eliashberg equations, completed despite an imaginary phonon (5 atoms, 256 k-points, 32-point q-mesh, 16,384-point fine k- and q-mesh): 1.9 h on 16 vCPUs (Intel Xeon).", "Together these used 118 vCPU-hours."]}}